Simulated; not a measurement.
{"formula": "Pt2TiGa", "space_group": "Pmmn", "property": "electric field gradients and quadrupole couplings", "method": {"name": "r²SCAN", "program": "dft", "known_error": "These runs use's own PAW data, which differ from the ground state's."}, "notes": ["The gradients are for atoms at rest. Vzz is the tensor's principal value of largest size. A coupling is the size of eQVzz/h, for the isotope's tabulated quadrupole moment Q (Stone, IAEA, INDC(NDS)-0833, 2021).", "Spin–orbit coupling is left out, which can move the gradients at and beside Pt. In our tests it moved some heavy elements' by next to nothing, and Bi's in Bi₂Se₃ by over half.", "We haven't compared a gradient at Pt with measurement, so the known error doesn't cover it."], "caution": "Some of these results are doubtful; see the notes after them.", "values": {"sites": {"Pt": {"Vzz_1e21_V_per_m2": -3.9, "asymmetry": 0.59, "Vzz_axis": "towards a neighbouring Pt"}, "Ti": {"Vzz_1e21_V_per_m2": 0.68, "asymmetry": 0.81, "isotope": "49Ti", "quadrupole_coupling_size_MHz": 4.05, "highest_NQR_line_MHz": 0.808}, "Ga": {"Vzz_1e21_V_per_m2": -2.69, "asymmetry": 0.01, "isotope": "69Ga", "quadrupole_coupling_size_MHz": 11.1, "highest_NQR_line_MHz": 5.56}}}, "structure": {"origin_choice": 2, "cell": {"a": 4.621, "b": 5.512, "c": 4.715}, "sites": [["Pt", "4e", 0.25, 0.501, 0.1935], ["Ti", "2a", 0.25, 0.25, 0.688], ["Ga", "2b", 0.25, 0.75, 0.6976]], "relaxed_in": "r²SCAN", "starting_structure": "a guess, made by putting other elements into another crystal's structure, and relaxing or resizing it with learned potentials"}, "ground_state": {"method": "r²SCAN", "program": "dft", "energy_above_hull_meV_per_atom": 0, "magnetic_order": "none"}, "notes_on_the_results": {"notes": ["By Löwdin's projections in the DFT code, Pt's d orbitals hold 8.95 electrons, and dxy + dx²−y² − (dxz + dyz)/2 − dz² is +0.07, with z along the axis of Vzz. These counts move charge from anions to cations, so they compare only between sites with like neighbours, and to about 0.03 electron. A positive imbalance makes Vzz more positive, but uneven p orbitals, which aren't counted, often outweigh it.", "The gradient at Pt is what is left of large parts that cancel.", "At Ti and Ga, a coarser mesh of k-points may change the gradient by up to a quarter, or by 0.04 × 10²¹ V/m² where it is small.", "Where the asymmetry is near 1, Vzz's sign and axis say little."]}, "run_times": {"this_property": ["r²SCAN single point with electric field gradients (8 atoms, 3,380 k-points): 2.3 min on 4 vCPUs (Intel Xeon).", "r²SCAN single point with electric field gradients on a coarser k-mesh as a check (8 atoms, 1,584 k-points): 94 s on 4 vCPUs (Intel Xeon).", "r²SCAN single point (8 atoms, 784 k-points): 37 s on 4 vCPUs (AMD EPYC).", "Together these used 18 vCPU-minutes."]}}